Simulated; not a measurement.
{"formula": "BaNi2V2O8", "space_group": "R-3", "property": "effective masses", "method": {"name": "r²SCAN+U without spin–orbit coupling or phonons, as the bare bands' conductivity masses, averaged over each edge's carriers at 300 K", "program": "The DFT code and BoltzTraP2 26.3.1"}, "notes": ["A carrier's mass is the harmonic mean over directions.", "The distance to the next band is the least at one k-point, among the states within 0.1 eV of the edge.", "The moments are held in their order, which a real crystal may have lost at 300 K. Another order, even of nearly the same energy, can halve or double a heavy mass.", "Values are capped at 50 mₑ. A heavier mass is only rough, and the interpolation's noise can make it far too light.", "These masses can depend strongly on the U, and with the same U two codes differed by a quarter in one of our tests. Real carriers in such a crystal may hop as small polarons, which are left out.", "Coordinates of k are in the reciprocal axes of the conventional cell.", "The remaining notes are on the crystal's structure and ground state.", "In our tests on oxides of divalent Mn or Ni, the gap in r²SCAN with a U was mostly too narrow, by up to 1.8 eV.", "r²SCAN+U can choose the wrong magnetic order, or give one to a crystal that really has none."], "caution": "Some of these results are doubtful; see the notes after them.", "structure": {"cell": {"a": 5.021, "c": 22.643}, "sites": [["Ba", "3a", 0, 0, 0], ["Ni", "6c", 0, 0, 0.1694], ["V", "6c", 0, 0, 0.425], ["O", "6c", 0, 0, 0.3516], ["O", "18f", 0.0028, 0.3448, 0.781]], "relaxed_in": "r²SCAN+U (U = 2.4 eV on Ni and 1 eV on V)", "starting_structure": "a measured one from the Crystallography Open Database"}, "values": {"electron_mass_mₑ": 6.0, "electron_masses_by_direction_mₑ": {"in the ab plane": 4.3, "along c": 36}, "electron_density_of_states_mass_mₑ": 13, "effective_density_of_conduction_states_at_300_K_per_cm3": 1.2e+21, "conduction_bottom_at": "near k = (0.33, 0.33, 0.16)", "distance_to_the_next_conduction_band_of_its_spin_eV": 0.25, "hole_mass_mₑ": 3.5, "hole_masses_by_direction_mₑ": {"in the ab plane": 2.3, "along c": "over 50"}, "hole_density_of_states_mass_mₑ": 8.6, "effective_density_of_valence_states_at_300_K_per_cm3": 6.3e+20, "valence_top_at": "near k = (0.33, 0.33, 0.16)", "distance_to_the_next_valence_band_of_its_spin_eV": 0.22}, "ground_state": {"method": "r²SCAN+U", "program": "dft", "energy_above_hull_meV_per_atom": 0, "magnetic_order": "antiferromagnetic"}, "notes_on_the_results": {"notes": ["Holes, whose edge lies at a point near k = (0.33, 0.33, 0.16): 2.33 mₑ in the ab plane and 100 along c, with a harmonic mean of 3.45. Their density-of-states mass, with all bands and valleys, is 8.57 mₑ. At the edge's own wavevector, the next band of its spin lies 0.41 eV lower. Among the states within 0.1 eV of the edge, that vertical distance falls to about 0.22 eV."], "on_the_method": {"known_error": "We have no test on magnets or on bands as narrow as its electrons' and holes', whose masses depend strongly on the functional and the U, and whose real carriers often hop as small polarons."}}, "run_times": {"this_property": ["r²SCAN+U single point with band energies, 5 runs (13 atoms, 256 k-points, spin-polarised): from 15 s (bands at 2 k-points) to 45 s (bands at 320 k-points) on 16 vCPUs (AMD EPYC), summing to 2.5 min.", "BoltzTraP2, band interpolation and Boltzmann transport (13 atoms, 10 bands, 284 irreducible k-points): 7 s on 4 vCPUs (Intel Xeon).", "Together these used 41 vCPU-minutes."]}}